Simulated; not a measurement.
{"series": "Ag adatoms on faces of Cu", "what_changes": "the face", "about": "These values are gathered from the members' own records, and the series may have further members that aren't given here. A pair of members is compared in the methods that have both. The methods disagree on it if two put it in opposite orders, each by more than any stated margin, and it's otherwise too close to tell if one is within that margin. Signs are counted likewise. A percentage is null where the mean size is within the margin. Agreement between methods doesn't show that they're right.", "quantities": [{"quantity": "barrier for hopping, in the easiest direction, in eV", "methods_and_checks": ["Plane-wave PAW in the DFT code. Sites and paths were searched on a learned potential that was corrected to each member's first method, and were converged in every semilocal one, while any hybrid's values are single points. A barrier for hopping is the highest saddle on the lowest route that was found from the adatom's lowest site to a copy of it, less that site's energy. On flat faces, mostly of metals, r²SCAN+rVV10's barriers have a median error of 26% against 87 measurements, which misses our mark of 20%."], "members": [{"member": "Cu(100)", "r²SCAN+rVV10": 0.438, "PBEsol": 0.457, "RPBE": 0.342}, {"member": "Cu(110)", "r²SCAN+rVV10": 0.281, "PBEsol": 0.297, "RPBE": 0.234}, {"member": "Cu(111)", "r²SCAN+rVV10": 0.043, "PBEsol": 0.044, "RPBE": 0.037}], "agreement": {"margin": 0.02, "all methods": {"on_each_member's_sign": {"agree": 3, "disagree": 0}, "on_each_pair's_order": {"agree": 3, "disagree": 0}}, "PBEsol against r²SCAN+rVV10": {"on_each_member's_sign": {"agree": 3, "disagree": 0}, "on_each_pair's_order": {"agree": 3, "disagree": 0}, "mean_difference": 0.012, "mean_absolute_difference_as_percent_of_the_mean_size": 4.7, "mean_absolute_difference_in_changes_between_members_as_percent_of_their_mean_size": 4.6}, "RPBE against r²SCAN+rVV10": {"on_each_member's_sign": {"agree": 3, "disagree": 0}, "on_each_pair's_order": {"agree": 3, "disagree": 0}, "mean_difference": -0.0497, "mean_absolute_difference_as_percent_of_the_mean_size": 19.6, "mean_absolute_difference_in_changes_between_members_as_percent_of_their_mean_size": 22.8}}}, {"quantity": "adsorption energy, in eV", "methods_and_checks": ["Plane-wave PAW in the DFT code. Sites and paths were searched on a learned potential that was corrected to each member's first method, and were converged in every semilocal one, while any hybrid's values are single points. An adsorption energy is from the clean slab and the free atom, and is negative where the atom binds. Against 26 measured adsorption energies of metal atoms, nearly all on metals, r²SCAN+rVV10's median error is 26% (0.53 eV; always guessing the measured median gives 15%), and it binds too strongly in 21. That misses our mark of 10%."], "members": [{"member": "Cu(100)", "r²SCAN+rVV10": -2.836, "PBEsol": -2.765, "RPBE": -1.891}, {"member": "Cu(110)", "r²SCAN+rVV10": -3.085, "PBEsol": -3.026, "RPBE": -2.074}, {"member": "Cu(111)", "r²SCAN+rVV10": -2.726, "PBEsol": -2.623, "RPBE": -1.846}], "agreement": {"margin": 0.02, "all methods": {"on_each_member's_sign": {"agree": 3, "disagree": 0}, "on_each_pair's_order": {"agree": 3, "disagree": 0}}, "PBEsol against r²SCAN+rVV10": {"on_each_member's_sign": {"agree": 3, "disagree": 0}, "on_each_pair's_order": {"agree": 3, "disagree": 0}, "mean_difference": 0.0777, "mean_absolute_difference_as_percent_of_the_mean_size": 2.7, "mean_absolute_difference_in_changes_between_members_as_percent_of_their_mean_size": 12.3}, "RPBE against r²SCAN+rVV10": {"on_each_member's_sign": {"agree": 3, "disagree": 0}, "on_each_pair's_order": {"agree": 3, "disagree": 0}, "mean_difference": 0.945, "mean_absolute_difference_as_percent_of_the_mean_size": 32.8, "mean_absolute_difference_in_changes_between_members_as_percent_of_their_mean_size": 36.5}}}]}